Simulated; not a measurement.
{"formula": "NaAg2ScBr6", "space_group": "R3", "property": "orbital make-up of the electronic states", "method": {"name": "r²SCAN+rVV10, with Löwdin's projections of the states", "program": "our DFT code", "known_error": "In our tests on 61 crystals, our DFT code and VASP agreed within 0.05 eV on a centre and 1 point on a share nine times in ten, but another choice of orbitals often changes a share by 10 to 60% of itself, and typically moves a centre by 0.1 eV, or by 0.3 for an early metal's d and 0.7 for a metal's p."}, "notes": ["Our DFT code projects the states on free atoms' orbitals, made orthogonal by Löwdin's method, and our own script averages over energy, so counts and shares are approximate.", "A shell's centre is the mean energy of the middle 80% of its filled states, over all its element's atoms, and its marks are the means around their 10% and 90% points. Its count includes its share of the bonds, so a formally empty shell has one too.", "Energies are from the valence-band top, and states are counted down to −12 eV, or −17 for Sc 3d and Br 4p. A shell may have gaps between its marks, so its centre is a mean and needn't be a level. Weight in a distant band can pull a mark far out, and the centre too.", "The shares of the highest filled and the lowest empty state are means over any states that are degenerate with them. Those within 0.3 eV can differ, since a flatter band nearby can outweigh that state.", "The rest of the states lies in shells that aren't named, such as most elements' outer s, or in no orbital, as between the atoms. Most metals' empty p shells aren't projected on, so their neighbours' counts and shares take in part of that weight.", "The d shell of Sc is wide enough to take in part of the neighbours' states, so its weight in the filled states can be too high.", "These states are calculated without spin–orbit coupling, which would split Br 4p.", "The remaining notes are on the crystal's structure and ground state.", "r²SCAN+rVV10 puts Cu's and Ag's filled d levels too high, so such a compound's gap is typically 1 to 2 eV too narrow, and can close."], "values": {"filled_shells": {"Ag 4d": {"electrons_per_atom": 9.9, "centre_eV": -2.16, "lower_mark_eV": -3.5, "upper_mark_eV": -0.6}, "Sc 3d": {"electrons_per_atom": 1.5, "centre_eV": null, "lower_mark_eV": null, "upper_mark_eV": -1.4}, "Br 4p": {"electrons_per_atom": 5.5, "centre_eV": -2.5, "lower_mark_eV": -3.9, "upper_mark_eV": -0.8}}, "shares_within_0.3_eV_of_the_valence_band_top_percent": {"Br 4p": 58, "Ag 4d": 40, "Sc 3d": 1, "the rest": 1}, "shares_within_0.3_eV_of_the_conduction_band_bottom_percent": {"Sc 3d": 86, "Br 4p": 8, "the rest": 6}, "shares_of_the_highest_filled_state_percent": {"Br 4p": 58, "Ag 4d": 40, "Sc 3d": 1, "the rest": 1}, "shares_of_the_lowest_empty_state_percent": {"Sc 3d": 84, "Br 4p": 4, "the rest": 11}}, "structure": {"cell": {"a": 7.03, "c": 19.096}, "sites": [["Na", "3a", 0, 0, 0], ["Ag", "3a", 0, 0, 0.1891], ["Ag", "3a", 0, 0, 0.6988], ["Sc", "3a", 0, 0, 0.5056], ["Br", "9b", 0.0292, 0.3457, 0.0943], ["Br", "9b", 0.0299, 0.6651, 0.2557]], "relaxed_in": "r²SCAN+rVV10", "starting_structure": "a calculated one from the Alexandria database"}, "ground_state": {"method": "r²SCAN+rVV10", "program": "our DFT code", "energy_above_hull_meV_per_atom": 30, "magnetic_order": "none"}, "notes_on_the_results": {"notes": ["Part of Sc 3d lies far down, among the s bands, which pull its lower mark down to −9.7 eV, and can pull its centre too, which comes out at −3.05 eV, so neither is given as a value."]}, "run_times": {"this_property": ["Our DFT code, r²SCAN+rVV10 single point with density of states (10 atoms, 5×5×5 k-mesh, 10×10×10 k-mesh for the density of states): 67 s on 16 vCPUs (Intel Xeon)."]}}